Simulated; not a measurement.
{"formula": "Tl2O", "space_group": "R-3m", "property": "Seebeck coefficient against doping and temperature", "of": {"carriers": "holes"}, "method": {"name": "Boltzmann equation at a constant relaxation time, on HSE06's bands with spin–orbit coupling, as our own script fitted them to its levels and r²SCAN's", "program": "The DFT code and BoltzTraP2 26.3.1", "known_error": "In our tests on 16 doped crystals with gaps under 1 eV in r²SCAN, it missed 66 measured coefficients by 20 μV/K in the median, and nine in ten by under 70."}, "notes": ["BoltzTraP2 interpolated the bands from 707 k-points that symmetry leaves distinct, and misses further points near the edges by about 3 meV.", "Each mass is that of one parabolic band with as many holes and the same conductivity or Seebeck coefficient. Those are of the holes alone, and count the undoped crystal's own among them.", "The values without an axis are for grains of all orientations side by side.", "While one sign of carrier conducts, the coefficient depends on how the relaxation time changes with energy, and not on its length. The second set of values has scattering in proportion to the density of states, which in doped crystals missed measurements by more, nearly always falling short, and sometimes had the wrong sign.", "The highest power factor is sought among the dopings of 10¹⁷ to 10²¹ per cm³ that give the coefficient the carriers' own sign, and leave the Fermi level within 0.5 eV of the gap.", "Doping only moves the Fermi level in the static crystal's bands, which is crude at 10²¹ per cm³. Phonon drag and polarons are left out, and whether the crystal can be so doped or so heated isn't calculated.", "The remaining notes are on the crystal's structure and ground state.", "With spin–orbit coupling a gap in r²SCAN+rVV10 is usually too narrow, so it needn't be nearer the real one than the gap without."], "caution": "Some of these results are doubtful; see the notes after them.", "values": {"net_doping_per_cm3": [1e+18, 1e+19, 1e+20, 1e+21], "seebeck_coefficient_microvolt_per_K": {"300 K": [580, 382, 190, 55], "600 K": [666, 470, 275, 112], "900 K": [204, 513, 332, 154]}, "seebeck_coefficient_with_scattering_by_density_of_states_microvolt_per_K": {"300 K": [543, 345, 154, 3], "600 K": [608, 417, 221, 47], "900 K": [-270, 406, 269, 89]}, "seebeck_coefficient_by_axis_microvolt_per_K": {"a": {"300 K": [578, 380, 188, 43], "600 K": [655, 459, 263, 92], "900 K": [126, 493, 314, 135]}, "c": {"300 K": [588, 390, 199, 82], "600 K": [694, 498, 304, 147], "900 K": [407, 554, 366, 186]}}, "conductivity_over_relaxation_time_1e18_per_ohm_m_s": {"300 K": [0.1, 1.0, 9.9, 72], "600 K": [0.084, 0.83, 8.1, 63], "900 K": [0.15, 0.69, 6.6, 56]}, "conductivity_over_relaxation_time_by_axis_1e18_per_ohm_m_s": {"a": {"300 K": [0.12, 1.1, 11, 74], "600 K": [0.09, 0.89, 8.6, 61], "900 K": [0.16, 0.69, 6.6, 51]}, "c": {"300 K": [0.077, 0.77, 7.6, 67], "600 K": [0.072, 0.72, 7.1, 67], "900 K": [0.12, 0.68, 6.7, 65]}}, "undoped_seebeck_coefficient_microvolt_per_K": {"600 K": -202, "900 K": -163}, "undoped_seebeck_coefficient_with_scattering_by_density_of_states_microvolt_per_K": {"600 K": -629, "900 K": -440}, "undoped_seebeck_coefficient_by_axis_microvolt_per_K": {"a": {"600 K": -258, "900 K": -231}, "c": {"600 K": -14, "900 K": 64}}, "undoped_conductivity_over_relaxation_time_1e18_per_ohm_m_s": {"600 K": 0.005, "900 K": 0.15}, "undoped_conductivity_over_relaxation_time_by_axis_1e18_per_ohm_m_s": {"a": {"600 K": 0.0058, "900 K": 0.17}, "c": {"600 K": 0.0034, "900 K": 0.1}}, "undoped_carriers_of_each_sign_per_cm3": {"600 K": 2.1e+16, "900 K": 7.4e+17}, "fermi_level_below_the_valence_band_top_eV": {"300 K": [-0.12, -0.06, 0.01, 0.15], "600 K": [-0.29, -0.17, -0.04, 0.13], "900 K": [-0.46, -0.31, -0.12, 0.09]}, "conductivity_mass_in_electron_masses": {"300 K": [0.27, 0.28, 0.29, 0.39], "600 K": [0.34, 0.34, 0.35, 0.45], "900 K": [0.42, 0.42, 0.43, 0.51]}, "seebeck_mass_in_electron_masses": {"300 K": [2.0, 2.0, 1.9, 1.9], "600 K": [1.9, 1.9, 1.9, 2.1], "900 K": [2.0, 2.0, 2.0, 2.1]}, "highest_power_factor_over_relaxation_time_1e10_W_per_m_K2_s": {"300 K": 37, "600 K": 84, "900 K": 130}, "doping_at_that_power_factor_per_cm3": {"300 K": 1e+20, "600 K": 5e+20, "900 K": 9e+20}, "seebeck_coefficient_at_that_power_factor_microvolt_per_K": {"300 K": 161, "600 K": 155, "900 K": 160}, "gap_of_these_bands_eV": 0.89}, "structure": {"cell": {"a": 3.502, "c": 38.315}, "sites": [["Tl", "6c", 0, 0, 0.1225], ["Tl", "6c", 0, 0, 0.2897], ["O", "6c", 0, 0, 0.4165]], "relaxed_in": "r²SCAN+rVV10", "starting_structure": "a measured one from the Crystallography Open Database"}, "ground_state": {"method": "r²SCAN+rVV10", "program": "dft", "energy_above_hull_meV_per_atom": 0, "magnetic_order": "none"}, "notes_on_the_results": {"notes": ["The bands are r²SCAN's, corrected by a fit to HSE06's own levels at 50 k-points. Near the edges the fit misses a point that is left out of it by about 3 meV, on average.", "The bands have a gap of 0.89 eV, against a gap of 0.72 eV in r²SCAN with spin–orbit coupling.", "Within 0.3 eV of their top, the valence bands have maxima at a point near k = (0.05, 0.42, 0.93) (6 valleys) and at a point near k = (0.08, 0.07, 0) (one valley, 0.20 eV lower). Here k is in the reciprocal axes of the conventional cell. Valleys with a barrier of under 15 meV between them count as one.", "The undoped crystal's own electrons and holes change the coefficient by 10 μV/K or more up to 10¹⁹ per cm³ at 900 K, and the second set's often at heavier doping and lower temperature too. Those values hang on the gap, and on giving electrons and holes the same relaxation time.", "The undoped values hang on the gap, and the coefficient above all on the assumption that electrons and holes have the same relaxation time. At 600 K they hold only for a perfect crystal, since a real one's defects can outnumber so few carriers. At 300 K the gap is too wide for the sums to give them.", "The remaining notes are on the crystal's structure and ground state.", "At its size, the gap in r²SCAN+rVV10 is typically 20 to 40% too narrow, by our tests, and can be under half the real one."]}, "run_times": {"this_property": ["r²SCAN single point, 2 runs (6 atoms): 4 s (100 k-points) and 6 s (289 k-points) on 4 vCPUs (AMD EPYC).", "r²SCAN single point with band energies, 4 runs (6 atoms, 196 k-points): from 7 s (bands at 54 k-points) to 10 s (bands at 112 k-points) on 4 vCPUs (AMD EPYC), summing to 33 s.", "r²SCAN+SOC single point with band energies, 7 runs (6 atoms, 128 k-points): from 9 s (bands at 33 k-points) to 14 s (bands at 127 k-points) on 16 vCPUs (AMD EPYC), summing to 83 s.", "r²SCAN+SOC single point with band energies, 3 runs (6 atoms, 128 k-points): from 11 s (bands at 8 k-points) to 16 s (bands at 24 k-points) on 4 vCPUs (AMD EPYC), summing to 38 s.", "Gaussian-process model of a hybrid's correction to the bands, 3 runs: 2 s each on 4 vCPUs (AMD EPYC), summing to 6 s.", "HSE06+SOC single point with band energies, 2 runs (6 atoms, 49 k-points, light settings): 55 s (bands at 19 k-points) and 58 s (bands at 23 k-points) on 16 vCPUs (AMD EPYC).", "BoltzTraP2, band interpolation and Boltzmann transport (6 atoms, 5 bands, 707 irreducible k-points): 25 s on 4 vCPUs (AMD EPYC).", "BoltzTraP2, band interpolation and search for valleys (6 atoms, 5 bands, 707 irreducible k-points): 27 s on 4 vCPUs (AMD EPYC).", "Together these used 62 vCPU-minutes."]}}